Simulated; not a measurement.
{"formula": "SrPtZn2", "space_group": "R3m", "property": "electric field gradients and quadrupole couplings", "method": {"name": "r²SCAN", "program": "dft", "known_error": "These runs use's own PAW data, which differ from the ground state's."}, "notes": ["The gradients are for atoms at rest. Vzz is the tensor's principal value of largest size. A coupling is the size of eQVzz/h, for the isotope's tabulated quadrupole moment Q (Stone, IAEA, INDC(NDS)-0833, 2021). A site's number counts its element's sites in the structure's order.", "Spin–orbit coupling is left out, which can move the gradients at and beside Pt. In our tests it moved some heavy elements' by next to nothing, and Bi's in Bi₂Se₃ by over half.", "We haven't compared a gradient at Pt with measurement, so the known error doesn't cover it."], "caution": "Some of these results are doubtful; see the notes after them.", "structure": {"cell": {"a": 4.397, "c": 16.11}, "sites": [["Sr", "3a", 0, 0, 0], ["Pt", "3a", 0, 0, 0.1921], ["Zn", "3a", 0, 0, 0.5194], ["Zn", "3a", 0, 0, 0.811]], "relaxed_in": "r²SCAN", "starting_structure": "a calculated one from the Alexandria database"}, "values": {"sites": {"Sr": {"Vzz_1e21_V_per_m2": -7.53, "asymmetry": 0.0, "isotope": "87Sr", "quadrupole_coupling_size_MHz": 55.5, "highest_NQR_line_MHz": 9.25}, "Pt": {"Vzz_1e21_V_per_m2": 26.0, "asymmetry": 0.0, "Vzz_axis": "along c"}, "Zn1": {"Vzz_1e21_V_per_m2": 10.4, "asymmetry": 0.0, "isotope": "67Zn", "quadrupole_coupling_size_MHz": 30.8, "highest_NQR_line_MHz": 9.24}, "Zn2": {"Vzz_1e21_V_per_m2": 8.92, "asymmetry": 0.0, "isotope": "67Zn", "quadrupole_coupling_size_MHz": 26.3, "highest_NQR_line_MHz": 7.89}}}, "ground_state": {"method": "r²SCAN", "program": "dft", "energy_above_hull_meV_per_atom": 16, "magnetic_order": "none"}, "notes_on_the_results": {"notes": ["By Löwdin's projections in the DFT code, Pt's d orbitals hold 9.33 electrons, and dxy + dx²−y² − (dxz + dyz)/2 − dz² is −0.04, with z along the axis of Vzz. These counts move charge from anions to cations, so they compare only between sites with like neighbours, and to about 0.03 electron. A positive imbalance makes Vzz more positive, but uneven p orbitals, which aren't counted, often outweigh it.", "The gradient at Pt is what is left of large parts that cancel.", "At Sr, Zn1 and Zn2, a coarser mesh of k-points may change the gradient by up to a quarter, or by 0.04 × 10²¹ V/m² where it is small.", "The remaining notes are on the crystal's structure and ground state.", "The crystal lies 16 meV per atom above another structure of this formula, one built by analogy with a form of CaPtZn₂, in space group Pnma."]}, "run_times": {"this_property": ["r²SCAN single point with electric field gradients (4 atoms, 12,800 k-points): 1.9 min on 4 vCPUs (Intel Xeon).", "r²SCAN single point with electric field gradients on a coarser k-mesh as a check (4 atoms, 5,324 k-points): 32 s on 4 vCPUs (Intel Xeon).", "r²SCAN single point (4 atoms, 2,560 k-points): 54 s on 4 vCPUs (Intel Xeon).", "Together these used 13 vCPU-minutes."]}}